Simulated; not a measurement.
{"subject": "Segregation of Zr to the coincidence interface of Ir(111) with Ti-terminated TiN(111)", "series": ["Guests at the coincidence interface of Ir(111) with Ti-terminated TiN(111), in which the guest changes", "Zr at the interfaces of Ir (fcc), in which the other material or the faces that meet changes"], "method": "Plane-wave PAW r²SCAN, at a cutoff of 570 eV, with no spin–orbit coupling, zero-point energy or entropy. The periodic cell has 187 sites and one guest for every 1.02 nm² of the interface, 10.9 Å from its images. Its size is fixed, and its second interface, whose atoms are held, is 13.4 Å away across the Ir. The learned potential PET-MAD proposed forms at the interface from 27 starts. r²SCAN relaxed 7 of those forms, mostly the likeliest to be lowest. The perfect crystal, in a cell of 108 sites, was searched likewise. The starts had the guest both on sites and in holes, and an atom that it replaces goes to the perfect crystal. A guest beside a vacancy wasn't tried, and a large one may lie lower there. Nor was it tried on the sites of the TiN or inside that, where it may lie lower. Relaxations ran to 0.015 eV/Å, looser than the program's default, on 4 k-points with a Gaussian smearing of 0.25 eV. Each energy is a single point on 25 k-points, at a smearing of 0.15 eV, with a search for lower electronic states, extrapolated to no smearing. In those the program solves a few k-points and interpolates to the rest, which isn't its default, and the search's trials take a coarser mesh. The other cells' meshes are about as dense. The other methods are such single points on r²SCAN's lowest structures, scaled to their own volume of Ir: PBEsol (480 eV, lengths × 0.9959) and RPBE (480 eV, lengths × 1.011). Neighbours are an element's atoms up to 1.25 times as far as its nearest. A segregation energy is a form's energy less that of the guest's lowest form in the perfect crystal, so a negative one means that the interface binds it. Whether the guest would dissolve or precipitate isn't tested.", "known_errors": "In our tests on 6 cases at interfaces, twice the area moved the lowest segregation energy by 0.04 eV on average (8% of the mean size, and at most 0.11 eV), and the change in the work of separation by 0.07 eV on average (8% of the mean size, and at most 0.18 eV). Harder searches on other potentials found a form over 0.05 eV lower, in the bulk or at the interface, in none of 20 random cases, and on the faces in 4 of 20. None of those tests had a compound wire or SiO2. ", "lab_check": "Too few measurements could be compared to pass or fail our segregation energies at interfaces. Against the only one, a loosely measured enthalpy at Al's interface with Al₂O₃, r²SCAN bound the guest too weakly, by 57% of the measured size.", "clean_interface": {"method": "r²SCAN", "surface_cells_of_wire_and_partner": [16, 13], "angle_between_their_shortest_lattice_vectors_deg": 13.9, "wire_strain_percent": 0, "partner_principal_strains_percent": [0.8, 0.8], "wire_thickness_A": 13.4, "partner_thickness_A": 9.4, "wire_atoms_in_a_full_layer": 16, "wire_atoms_added_at_the_interface": 0, "wires_outer_layers": [{"atoms": 16, "spacing_from_the_partners_first_layer_A": 2.2}], "pairs_across_the_interface": {"Ir-N": {"shortest_A": 3.36}, "Ir-Ti": {"shortest_A": 2.41, "within_3.61_A": {"pairs_per_nm2": 46.9, "mean_A": 2.88}}}, "work_of_separation_J_m2": 5.85, "work_of_parting_one_layer_within_the_wire_J_m2": 3.65, "found_by": "learned potentials' searches over translations and the number of the wire's atoms, with the lowest forms relaxed in r²SCAN. The orientation and termination were chosen, and the interface was kept sharp."}, "in_the_perfect_crystal": [{"form": "in place of Ir", "r²SCAN": {"site_without_the_guest": {"neighbours": "12 Ir at a mean 2.72 Å", "Voronoi_volume_A3": 14.2}, "guest_to_neighbours_A": {"Ir": [2.75, 2.75, 2.75, 2.75, 2.75, 2.75, 2.75, 2.75, 2.75, 2.75, 2.75, 2.75]}, "guest_Voronoi_volume_A3": 14.7, "largest_move_of_the_host_A": 0.04, "guest_Bader_charge_e": 1.81, "guest_Hirshfeld_moment_muB": 0.0}, "PBEsol": {"guest_Hirshfeld_moment_muB": 0.0}, "RPBE": {"guest_Hirshfeld_moment_muB": 0.0}}], "at_the_interface": [{"form": "in place of Ir, 3.4 Å from the plane", "such_places_per_nm2": 2.93, "r²SCAN": {"site_without_the_guest": {"neighbours": "12 Ir at a mean 2.73 Å", "Voronoi_volume_A3": 14.4}, "guest_to_neighbours_A": {"Ir": [2.73, 2.74, 2.74, 2.75, 2.76, 2.77, 2.79, 2.79, 2.8, 2.81, 2.81, 2.83]}, "guest_Voronoi_volume_A3": 15.1, "largest_move_of_the_host_A": 0.1, "guest_Bader_charge_e": 1.81, "guest_Hirshfeld_moment_muB": 0.0, "segregation_energy_eV": 0.02}, "PBEsol": {"guest_Hirshfeld_moment_muB": 0.0}, "RPBE": {"guest_Hirshfeld_moment_muB": 0.0}}, {"form": "in place of Ir, 3.4 Å from the plane", "such_places_per_nm2": 2.93, "r²SCAN": {"site_without_the_guest": {"neighbours": "12 Ir at a mean 2.73 Å", "Voronoi_volume_A3": 14.3}, "guest_to_neighbours_A": {"Ir": [2.73, 2.74, 2.74, 2.74, 2.74, 2.76, 2.77, 2.78, 2.79, 2.8, 2.81, 2.81]}, "guest_Voronoi_volume_A3": 15.0, "largest_move_of_the_host_A": 0.09, "guest_Bader_charge_e": 1.8, "guest_Hirshfeld_moment_muB": 0.0, "segregation_energy_eV": 0.02}}, {"form": "in place of Ir, 3.4 Å from the plane", "such_places_per_nm2": 2.93, "r²SCAN": {"site_without_the_guest": {"neighbours": "12 Ir at a mean 2.74 Å", "Voronoi_volume_A3": 14.5}, "guest_to_neighbours_A": {"Ir": [2.73, 2.74, 2.75, 2.75, 2.78, 2.78, 2.78, 2.78, 2.8, 2.81, 2.82, 2.82]}, "guest_Voronoi_volume_A3": 15.2, "largest_move_of_the_host_A": 0.11, "guest_Bader_charge_e": 1.81, "guest_Hirshfeld_moment_muB": 0.0, "segregation_energy_eV": 0.05}}, {"form": "in place of Ir, 3.4 Å from the plane", "such_places_per_nm2": 2.93, "r²SCAN": {"site_without_the_guest": {"neighbours": "12 Ir at a mean 2.72 Å", "Voronoi_volume_A3": 14.3}, "guest_to_neighbours_A": {"Ir": [2.69, 2.72, 2.75, 2.75, 2.76, 2.77, 2.78, 2.78, 2.78, 2.79, 2.8, 2.83]}, "guest_Voronoi_volume_A3": 15.0, "largest_move_of_the_host_A": 0.14, "guest_Bader_charge_e": 1.8, "guest_Hirshfeld_moment_muB": 0.0, "segregation_energy_eV": 0.16}}, {"form": "in place of Ir, 3.4 Å from the plane", "such_places_per_nm2": 2.93, "r²SCAN": {"site_without_the_guest": {"neighbours": "12 Ir at a mean 2.72 Å", "Voronoi_volume_A3": 14.3}, "guest_to_neighbours_A": {"Ir": [2.73, 2.74, 2.75, 2.75, 2.75, 2.76, 2.77, 2.77, 2.78, 2.79, 2.8, 2.8]}, "guest_Voronoi_volume_A3": 14.9, "largest_move_of_the_host_A": 0.13, "guest_Bader_charge_e": 1.8, "guest_Hirshfeld_moment_muB": 0.0, "segregation_energy_eV": 0.17}}, {"form": "in place of Ir, 3.4 Å from the plane (the tightest site)", "such_places_per_nm2": 0.98, "r²SCAN": {"site_without_the_guest": {"neighbours": "12 Ir at a mean 2.71 Å", "Voronoi_volume_A3": 14.0}, "guest_to_neighbours_A": {"Ir": [2.71, 2.71, 2.72, 2.75, 2.75, 2.75, 2.75, 2.76, 2.76, 2.77, 2.78, 2.78]}, "guest_Voronoi_volume_A3": 14.7, "largest_move_of_the_host_A": 0.09, "guest_Bader_charge_e": 1.78, "guest_Hirshfeld_moment_muB": 0.0, "segregation_energy_eV": 0.34}}, {"form": "in place of Ir, 1.1 Å from the plane (the roomiest site)", "such_places_per_nm2": 2.93, "r²SCAN": {"site_without_the_guest": {"neighbours": "2 Ti at a mean 2.67 Å, 9 Ir at a mean 2.74 Å and 3 N at a mean 3.92 Å", "Voronoi_volume_A3": 14.8}, "guest_to_neighbours_A": {"Ir": [2.68, 2.69, 2.71, 2.71, 2.72, 2.76, 2.79, 2.8, 2.81], "Ti": [2.76, 3.0, 3.37], "N": [3.59, 4.2, 4.33]}, "guest_Voronoi_volume_A3": 15.5, "largest_move_of_the_host_A": 0.13, "guest_Bader_charge_e": 1.55, "guest_Hirshfeld_moment_muB": 0.0, "segregation_energy_eV": 1.65}}], "lowest_form": {"segregation_energy_eV": {"r²SCAN": 0.02, "PBEsol": -0.02, "RPBE": 0.0}, "agreement": "In r²SCAN, PBEsol and RPBE the value is within 0.05 eV of zero."}, "cohesion": {"method": "The cell is parted between its two materials by 13 Å of vacuum, with a dipole correction, and relaxed. The change in the work of separation is the guest's energy on the faces less that in its lowest form at the interface (Rice and Wang's measure), so a positive one strengthens it and a negative one embrittles it. This is ideal brittle parting, with no plasticity, and it matters only as far as the guest gathers there. r²SCAN relaxed 4 of the potential's forms on the faces. The two materials stay joined at the cell's second interface.", "lab_check": "This sort missed its lab check, of the sign of a guest's effect on adhesion. With the guest in the lowest form that counted on either face, r²SCAN (in some cases r²SCAN+rVV10) had the right sign in 12 of 13 cases where it lowers a measured adhesion, and in 6 of 11 where it raises one (3 of 11 before we found values on oxides' faces unsound, and stopped counting them). With the guest kept on the wire's face those were 9 of 13 and 9 of 11. Most of the measurements are loose, and a bare face can be far more reactive than a real one.", "doubts": ["Some of these results are doubtful; see the notes after them."], "with_the_guest_on_the_face_of_the_wire": {"form": "in place of Ir, 0.3 Å beyond the outermost plane of the face of Ir", "r²SCAN": {"site_without_the_guest": {"neighbours": "9 Ir at a mean 2.71 Å"}, "guest_off_that_site_A": 0.34, "guest_to_neighbours_A": {"Ir": [2.8, 2.8, 2.8, 2.8, 2.8, 2.8, 2.89, 2.89, 2.89]}, "largest_move_of_the_host_A": 0.07, "guest_Bader_charge_e": 1.81, "guest_Hirshfeld_moment_muB": 0.0, "change_in_work_function_eV": -0.26, "segregation_energy_eV": -0.68}, "PBEsol": {"guest_Hirshfeld_moment_muB": 0.0}, "RPBE": {"guest_Hirshfeld_moment_muB": 0.0}, "change_in_work_of_separation_eV_per_guest": {"r²SCAN": -0.7, "PBEsol": -0.68, "RPBE": -0.53}}, "with_the_guest_on_the_face_of_the_other_material": {"form": "added, 2.1 Å beyond the outermost plane of the face of TiN", "r²SCAN": {"guest_to_neighbours_A": {"Ti": [2.76, 2.77, 2.77], "N": [3.74, 3.74, 3.74]}, "largest_move_of_the_host_A": 0.06, "guest_Bader_charge_e": -0.11, "guest_Hirshfeld_moment_muB": 1.59, "change_in_work_function_eV": -0.86}, "PBEsol": {"guest_Hirshfeld_moment_muB": 1.24}, "RPBE": {"guest_Hirshfeld_moment_muB": 1.43}}, "notes_on_the_results": {"doubts": ["In r²SCAN, PBEsol and RPBE, on the faces, the cell without the guest is magnetic, and the guest can change its moments.", "The clean Ir parts more easily within itself, so this isn't where the joint would break, and its own atoms may also gain by staying on the other face."]}}, "structure": {"about": "The lowest form at the interface, relaxed in r²SCAN, in Å, from the guest outwards. The interface is normal to z.", "cell": [[10.875, 0.0, 0.0], [-5.437, 9.418, 0.0], [5.437, -3.139, 22.777]], "atoms": "Zr 0.00 0.00 0.00; Ir -1.38 -2.35 -0.11; Ir 1.37 2.37 -0.13; Ir 1.42 -2.34 -0.15; Ir -1.40 2.36 -0.15; Ir -0.07 1.59 2.25; Ir 2.77 0.02 -0.12; Ir -2.78 0.01 -0.11; Ir -1.43 -0.76 2.28; Ir 1.48 -0.80 2.24; Ir 0.00 -1.55 -2.34; Ir 1.36 0.79 -2.33; Ir -1.37 0.79 -2.35; Ir 0.04 -3.03 2.14; Ir 2.70 1.58 2.20; Ir -2.80 1.59 2.15; Ir -0.01 3.12 -2.33; Ir -2.72 -1.55 -2.33; Ir 2.73 -1.54 -2.33; Ti 0.15 -0.82 4.36; Ir -1.43 3.90 2.03; Ir 1.30 3.89 2.17; Ir -0.03 -4.65 -0.14; Ir 2.78 -3.15 2.03; Ir 0.00 4.67 -0.14; Ir -2.70 -3.11 2.22; Ir -4.07 -2.36 -0.10; Ir -4.09 -0.81 2.21; Ir 4.11 -2.34 -0.14; Ir 4.14 -0.79 2.18; Ir 1.34 -3.89 -2.35; Ir -1.37 -3.90 -2.34; Ir -4.12 2.38 -0.13; Ir 2.71 3.15 -2.33; Ir 4.07 0.81 -2.34; Ir -4.08 0.80 -2.34; Ir -2.73 3.14 -2.35; Ir 1.36 -0.75 -4.55; Ir -0.01 1.58 -4.55; Ir -1.37 -0.76 -4.56; Ti -1.83 1.31 4.38; Ti 1.11 2.08 4.38; Ti 3.10 -0.08 4.37; Ti -2.73 -1.57 4.38; Ir 2.70 4.71 -0.10; Ir -5.45 0.03 -0.10; Ir -2.73 4.72 -0.18; Ir 0.00 -3.12 -4.57; Ir 2.73 1.59 -4.59; Ir -2.76 1.58 -4.57; N -0.18 0.85 5.55; Ti 2.17 -2.97 4.36; Ti -0.67 -3.79 4.35; N 1.86 -1.31 5.53; N -1.06 -2.08 5.51; Ir -4.10 4.02 2.02; Ir -5.47 1.65 2.15; Ir 4.08 -3.91 -2.35; Ir 5.45 -1.55 -2.33; Ir 2.72 -3.12 -4.54; Ir -1.36 3.92 -4.54; Ir -2.71 -3.13 -4.56; Ir 4.08 -0.77 -4.55; Ir 1.37 3.92 -4.55; Ir -4.09 -0.78 -4.56; N -3.12 0.13 5.52; N 2.72 1.58 5.57; Ti 3.97 2.73 4.35; Ti -4.80 0.56 4.34; N -2.25 3.04 5.47; Ir 5.47 -3.20 2.14; N 0.65 3.76 5.53; Ir -5.46 3.16 -2.33; Ti -3.95 3.37 4.35; Ir -0.02 0.01 -6.77; Ti 1.47 0.36 6.73; Ti -1.46 -0.37 6.74; N 1.03 -4.27 5.47; Ti 5.20 -2.23 4.35; Ti 0.61 -2.54 6.71; Ti -0.62 2.55 6.71; Ir -6.83 2.38 -0.12; Ir 1.38 -2.31 -6.75; Ir -4.09 3.94 -4.54; Ir -5.46 1.58 -4.55; Ir -1.40 2.34 -6.75; Ir -1.36 -2.32 -6.77; Ir 1.34 2.34 -6.78; Ir -2.75 0.00 -6.77; Ir 2.74 0.01 -6.78; N 4.79 -0.57 5.54; N 3.93 -3.46 5.47; Ir 5.45 -3.14 -4.55; Ti 3.54 -1.80 6.71; Ti -3.55 1.81 6.72; Ti 2.29 3.27 6.72; Ti -2.32 -3.26 6.73; N -5.23 2.28 5.52; N 0.21 -0.85 7.96; Ti 4.49 -5.10 4.36; Ti 4.39 1.11 6.72; Ir 6.80 -3.92 -2.33; Ir -6.82 4.00 2.16; Ir 0.02 4.68 -6.74; Ir -4.06 -2.36 -6.77; Ir 4.12 -2.36 -6.75; Ir -4.12 2.36 -6.74; N -1.87 1.34 7.95; N 1.05 2.06 7.97; N -2.72 -1.56 7.95; N 3.14 -0.11 7.97; Ti 2.71 -4.70 6.67; Ti -0.21 -5.44 6.70; Ir -2.72 4.72 -6.70; Ir -5.43 0.00 -6.78; N 2.29 -3.02 7.93; N -0.64 -3.75 7.94; Ir -6.80 3.94 -4.55; Ir 0.05 -1.52 -9.05; Ir -1.44 0.81 -9.04; Ir 1.39 0.78 -9.09; N 6.87 -2.75 5.51; Ti -0.21 0.84 9.19; N 3.97 2.79 7.97; Ti 6.48 -1.06 6.73; Ti -1.05 -2.06 9.18; Ti 1.89 -1.33 9.20; Ir -0.05 3.07 -9.03; N -3.97 3.51 7.93; Ir 2.81 -1.57 -9.03; Ir -2.72 -1.56 -9.08; Ti 7.35 -4.43 4.35; Ti 5.64 -3.96 6.71; Ti -3.12 0.14 9.18; Ti 2.72 1.58 9.24; N 5.22 -2.27 7.95; Ir -2.79 3.18 -8.91; Ir -5.44 4.77 -6.75; Ir -6.82 2.38 -6.78; Ti -2.30 3.03 9.18; Ir -4.14 0.82 -9.05; N 6.07 0.62 7.96; Ti 1.04 -4.23 9.18; Ti 4.82 -0.58 9.19; N 4.39 -5.18 7.93; N -1.45 -0.38 10.39; Ir -1.35 5.43 -8.91; N 1.50 0.33 10.43; Ti 3.96 -3.49 9.18; Ir -5.42 -1.63 -9.04; N 0.64 -2.56 10.36; N -0.65 2.53 10.37; Ti -5.23 2.32 9.20; Ir -5.48 3.23 -9.03; N -3.54 1.85 10.36; N 3.58 -1.82 10.37; N 2.24 3.25 10.43; Ir -4.02 5.55 -8.91; Ti -0.16 0.85 -11.22; N 4.40 1.15 10.43; Ir -6.80 0.83 -9.09; Ti 1.81 -1.31 -11.23; Ti -1.10 -2.07 -11.23; Ir -8.15 4.73 -6.78; Ti -3.09 0.10 -11.23; N 8.97 -4.98 5.53; Ti 2.72 1.58 -11.24; N 2.72 -4.70 10.34; N 7.30 -4.46 7.96; N -0.21 -5.40 10.37; Ti 6.89 -2.76 9.17; Ti -2.17 2.98 -11.23; Ti 0.66 3.81 -11.23; Ti -3.97 -2.71 -11.23; N 6.49 -1.05 10.39; Ti 6.05 -5.67 9.20; N 5.60 -3.97 10.36; Ti -5.20 2.24 -11.23; Ir -6.75 5.56 -9.04; Ir -8.19 3.13 -9.09; Ti -6.09 -0.55 -11.22; Ti -1.49 6.06 -11.23; Ti -4.50 5.11 -11.23; Ti 8.97 -4.94 9.19; N 8.54 -3.26 10.39; Ti -7.35 4.44 -11.22; Ir -9.51 5.44 -9.05"}, "run_times": ["relaxations with the learned potential PET-MAD, which propose the guest's sites, 3 runs (108 to 187 atoms): 142 to 215 s each on 16 vCPUs (AMD EPYC, Intel Xeon).", "r²SCAN relaxation, 4 runs (108 to 109 atoms): 135 to 874 s each on 8 vCPUs (AMD EPYC, AMD EPYC 9755, Intel Xeon).", "r²SCAN single point, with a search for lower electronic states, in the DFT code, 8 runs (108 to 187 atoms): 302 to 2,692 s each on 16 vCPUs (AMD EPYC, AMD EPYC 9755, Intel Xeon).", "PBEsol stresses of the perfect crystal, for its lattice, in the DFT code (1 atoms): 5 s on 16 vCPUs (AMD EPYC).", "PBEsol single point, with a search for lower electronic states, in the DFT code, 2 runs (108 to 187 atoms): 125 to 994 s each on 16 vCPUs (AMD EPYC, Intel Xeon).", "PBEsol single point, with a search for lower electronic states, in the DFT code, 3 runs (108 to 187 atoms): 21 to 77 s each on one H200.", "RPBE stresses of the perfect crystal, for its lattice, in the DFT code (1 atoms): 5 s on 16 vCPUs (AMD EPYC).", "RPBE single point, with a search for lower electronic states, in the DFT code, 2 runs (108 to 187 atoms): 185 to 1,164 s each on 16 vCPUs (Intel Xeon, Intel Xeon 6975P-C).", "RPBE single point, with a search for lower electronic states, in the DFT code, 3 runs (108 to 187 atoms): 22 to 76 s each on one H200.", "r²SCAN relaxation, 2 runs (187 atoms): 16 to 57 s each on one H200.", "r²SCAN relaxation, 8 runs (187 atoms): 336 to 770 s each on 16 vCPUs (AMD EPYC, Intel Xeon).", "r²SCAN single point, with a search for lower electronic states, in the DFT code (187 atoms): 132 s on one H200.", "r²SCAN single point, with a search for lower electronic states, in the DFT code, in which at least one calculation stopped for want of memory: 135 s on 16 vCPUs (AMD EPYC 9755).", "r²SCAN single point, with a search for lower electronic states, in the DFT code, 6 runs (187 to 188 atoms): 132 to 489 s each on one H100.", "r²SCAN relaxation, 3 runs (187 to 188 atoms): 890 to 991 s each on 32 vCPUs (AMD EPYC).", "r²SCAN relaxation, 3 runs (187 to 188 atoms): 54 to 78 s each on one H100.", "PBEsol single point, with a search for lower electronic states, in the DFT code, 3 runs (187 to 188 atoms): 54 to 149 s each on one H100.", "RPBE single point, with a search for lower electronic states, in the DFT code, 3 runs (187 to 188 atoms): 54 to 191 s each on one H100."]}